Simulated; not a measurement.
{"formula": "CuO", "space_group": "P4_2/mmc", "property": "relaxed structure and ground state", "method": {"name": "LDA", "program": "dft", "in_general": "The crystal is relaxed with density functional theory in a plane-wave PAW code, using LDA, the local density approximation, with spin. DFT starts from a learned potential's guess (PET-MAD or PET-OMat) where that lies near the starting structure, and from the starting structure too where the guess goes far. A few collinear magnetic orders are tried wherever a moment survives, and the relaxation keeps the starting symmetry unless such an order lowers it. All this is at 0 K, for perfectly ordered crystals, without zero-point energy, spin–orbit coupling, a Hubbard U or long-range dispersion forces.", "caveats": ["Its PAW files were made for PBE, and in tests two programs' LDA formation energies typically differed by 0.01 eV per atom, and by 0.02 in oxides."]}, "values": {"volume_Å3_per_atom": 10.27, "density_g_per_cm3": 6.43, "formation_energy_eV_per_atom": -0.798, "band_gap_eV": 0.0, "magnetic_order": "none"}, "structure": {"cell": {"a": 2.854, "c": 5.043}, "sites": [["Cu", "2c", 0, 0.5, 0], ["O", "2e", 0, 0, 0.25]], "relaxed_in": "LDA", "starting_structure": "a measured one from the Crystallography Open Database", "before_relaxation": {"space_group": "C2/c", "cell": {"a": 4.684, "b": 3.423, "c": 5.129, "beta": 99.54}, "sites": [["Cu", "4c", 0.25, 0.25, 0], ["O", "4e", 0, 0.0816, 0.25]]}}, "measured": ["The calculation began from the structure of COD 7212242 (Volanti et al., CrystEngComm, 2010, doi:10.1039/b922978g)."], "notes_on_the_results": {"notes": ["Relaxed CuO: space group P4_2/mmc, 4 atoms in the primitive cell, 10.27 Å³ per atom, 6.43 g/cm³", "The crystal began in space group C2/c with 4 atoms in the primitive cell, and ended within 0.03 Å of this higher symmetry.", "Neighbours: Cu has 4 O at 1.90 Å and 4 Cu at 2.85 Å [CuO₄ square, angles 83 to 97°]. O has 4 Cu at 1.90 Å.", "DFT ends in this structure both from the starting structure and from a learned potential's guess.", "Formation energy: −0.798 eV per atom, from fcc Cu (space group Fm-3m) and O₂ molecules.", "Magnetism: no moments. No lower state came from starting with parallel or opposed spins.", "Band gap (LDA): none, so it is a metal. The density of states at the Fermi level, averaged over about 0.1 eV, is 0.55 per eV per atom."]}, "run_times": {"this_calculation": ["LDA single point, 18 runs: from 4 s (4 atoms, 216 k-points, spin-polarised) to 10 s (8 atoms, 216 k-points, spin-polarised, light settings) on 4 vCPUs (AMD EPYC), summing to 1.7 min.", "LDA relaxation, 3 runs (4 atoms): from 5 s (384 k-points, 2 steps) to 11 s (980 k-points, 8 steps) on 4 vCPUs (AMD EPYC), summing to 22 s.", "LDA relaxation (4 atoms, 5,184 k-points, 6 steps): 8 s on 16 vCPUs (AMD EPYC).", "LDA single point with band energies (4 atoms, 1,000 k-points, bands at 741 k-points): 7 s on 4 vCPUs (AMD EPYC).", "Together these used 11 vCPU-minutes."]}}